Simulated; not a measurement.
{"material": "HfO2 with Ce on 6.25% of the cation sites, as a (111) film at -1% biaxial strain", "wanted": "its permittivity, stiffness and piezoelectric constants", "series": ["Fluorite oxides with 2 Ce on cation sites, in a cell of 32 formula units, as a (111) film at -1% strain: the host changes", "HfO2 with 2 X on cation sites, in a cell of 32 formula units, as a (111) film at -1% strain: the element X changes", "HfO2 with 2 Ce on cation sites, in a cell of 32 formula units, as a (111) film: the strain changes"], "method": "Plane-wave PAW DFT in our DFT code, at 0 K, in a neutral periodic cell of 32 formula units, Hf30Ce2O64, with a smooth cutoff centred at 570 eV (510 in HSE06). Structures were searched with the learned potential PET-MAD, and relaxed on the forces of r²SCAN+rVV10. The cations are in one fixed quasi-random arrangement. The search for the tetragonal phase leans against forms in which Hf and Zr lose their eighth bond, so such a form can lie lower. The film is a bulk cell with no surfaces, whose plane is held at this strain from the same composition's stress-free polar phase (positive is tensile). It can stretch and shear out of that plane. The other phases are clamped to that plane, each in the lowest of the orientations that fit it best. One that wasn't found may last in an orientation that fits less well. Values in r²SCAN, PBEsol and LDA are each relaxed again in that functional, on its own lattice. Gaps are between the last filled and the first empty level on four k-points that include Γ, after a search for lower electronic states, and HSE06's are on the r²SCAN+rVV10 structures. Optical permittivities and Born charges are by perturbation theory, on k-points that our DFT code refines. The ions' harmonic response, the stiffness and the Berry phases are by finite differences on the k-point (¼, ¼, ¼).", "definitions": "Permittivities are relative and at fixed strain, stiffnesses are at fixed field, and piezoelectric constants are the proper ones. All are those of one domain, with no part from moving walls, hopping defects or a change of phase. Axes 1, 2 and 3 are x, y and z, which lie along or near each cell's a, b and c. In the polar phase a is the long axis, and c points along the polarisation as counted from the fluorite structure. The tetragonal phase has a cell like the fluorite's, and its fourfold axis is that of its largest shift, which is usually a. d33f is along the normal of the film, with the plane across it clamped. A mean is a third of the trace. Stiffnesses are the slopes of the stress in the strained state, and C13 is that of σ3. The effective polar frequency is that at which one vibration with all the Born charges' strength would give the ions' part of the permittivity. The shifts are means along axis 3, for a field or a strain along it, and linearity is tested only there. Coordinations are Hoppe's effective ones.", "known_errors": ["Mean errors of r²SCAN+rVV10 against measurements at room temperature, with marks that were set beforehand: monoclinic and polar fluorites' static permittivity, 17% on 4 values (mark 25%); bulk yttria-stabilised zirconia's static permittivity, 21% on 4 values (mark 20%) and 44% on 1 change with doping, which misses; doped tetragonal and cubic films' static permittivity, 41% on 6 values (mark 25%), which misses; yttria-stabilised zirconia's optical permittivity, 9% on 1 value (mark 10%).", "For HfO2 and its alloys alone, the sizes were off by these amounts: static permittivity −31 to +145% (8 values).", "For ZrO2 and its alloys alone, the sizes were off by these amounts: static permittivity −11 to +27% (6 values); optical permittivity +9% (1 value).", "Laboratories differ by up to about half on these permittivities. Stiffnesses, piezoelectric constants, strained films and uncompensated vacancies weren't checked against measurements.", "Against denser k-meshes, in one or two doped cells, the semilocal permittivities, stiffnesses and e33 moved by 0.2% at most, and the shears' e by under 2%, but the one k-point splits tetragonal HfO2's two equal principal values by up to 6%.", "In 16 polar cells VASP, along our DFT code's patterns of shifts, differed on average by 2.9% in the ions' part of ε33, 3.7% in e33 and 0.6% in C33.", "In 3 doped hafnias, the standard deviation between two or three quasi-random arrangements was 0 to 2% in the monoclinic phase's mean static permittivity, 1 to 5% in the polar one's, 18 to 39% in the tetragonal one's and 7 to 43% in e33.", "In 5 doped zirconias, the standard deviation between two or three quasi-random arrangements was 0 to 1% in the monoclinic phase's mean static permittivity, 1 to 10% in the polar one's, 2 to 7% in the tetragonal one's and 3 to 32% in e33."], "doubts": ["Some of these results are doubtful; see the notes after them."], "phases": {"polar orthorhombic (Pca2₁)": {"mean_static_permittivity": {"r²SCAN+rVV10": 21.6, "r²SCAN": 22.2, "PBEsol": 23.0, "LDA": 21.9}, "static_permittivity_normal_to_the_film": {"r²SCAN+rVV10": 22.4, "r²SCAN": 23.1, "PBEsol": 23.8, "LDA": 22.5}, "static_permittivity_11_22_33": {"r²SCAN+rVV10": [19.2, 23.1, 22.4], "r²SCAN": [19.7, 24.0, 23.0], "PBEsol": [20.4, 25.1, 23.4], "LDA": [19.5, 23.9, 22.2]}, "mean_optical_permittivity": {"r²SCAN+rVV10": 4.88, "r²SCAN": 4.86, "PBEsol": 5.32, "LDA": 5.34}, "e33_C_per_m2": {"r²SCAN+rVV10": -1.58, "r²SCAN": -1.4, "PBEsol": -1.51, "LDA": -1.69}, "e31_C_per_m2": {"r²SCAN+rVV10": -1.34, "r²SCAN": -1.54, "PBEsol": -1.29, "LDA": -1.08}, "e32_C_per_m2": {"r²SCAN+rVV10": -1.45, "r²SCAN": -1.43, "PBEsol": -1.4, "LDA": -1.38}, "e15_C_per_m2": {"r²SCAN+rVV10": -0.14, "r²SCAN": -0.19, "PBEsol": -0.13, "LDA": -0.07}, "e24_C_per_m2": {"r²SCAN+rVV10": 0.67, "r²SCAN": 0.66, "PBEsol": 0.71, "LDA": 0.74}, "d33f_pm_per_V": {"r²SCAN+rVV10": -2.65, "r²SCAN": -2.94, "PBEsol": -2.62, "LDA": -2.23}, "C11_C22_C33_GPa": {"r²SCAN+rVV10": [419, 417, 402], "r²SCAN": [399, 415, 407], "PBEsol": [400, 399, 386], "LDA": [434, 418, 398]}, "C23_C13_C12_GPa": {"r²SCAN+rVV10": [143, 133, 171], "r²SCAN": [142, 125, 161], "PBEsol": [140, 131, 165], "LDA": [149, 147, 184]}, "C44_C55_C66_GPa": {"r²SCAN+rVV10": [97, 98, 138], "r²SCAN": [95, 92, 133], "PBEsol": [89, 91, 130], "LDA": [94, 100, 140]}, "gap_eV": {"r²SCAN+rVV10": 2.42, "r²SCAN": 2.37, "PBEsol": 2.13, "LDA": 2.19, "HSE06": 4.06}, "lattice_constants_A": {"r²SCAN+rVV10": [5.224, 5.032, 5.061], "r²SCAN": [5.24, 5.044, 5.078], "PBEsol": [5.22, 5.031, 5.06], "LDA": [5.173, 4.992, 5.016]}, "what_explains_them_in_r²SCAN+rVV10": {"angles_deg": [89.1, 89.3, 89.3], "volume_per_cation_site_A3": 33.25, "density_g_per_cm3": 10.392, "by_element": {"Ce": {"coordination": 6.7, "bond_A": 2.255, "bader_charge_e": 2.41, "mean_born_charge_e": 5.48, "shift_against_O_pm_per_MV_per_cm": 0.93, "shift_against_O_pm_per_percent_of_strain": -1.73}, "Hf": {"coordination": 6.8, "bond_A": 2.128, "bader_charge_e": 2.73, "mean_born_charge_e": 5.24, "shift_against_O_pm_per_MV_per_cm": 0.69, "shift_against_O_pm_per_percent_of_strain": -1.09}, "O": {"coordination": 3.4, "bond_A": 2.132, "bader_charge_e": -1.35, "mean_born_charge_e": -2.63}}, "mean_stress_in_the_plane_GPa": -3.8, "anions'_mean_polar_shift_A": 0.284, "effective_polar_frequency_per_cm": 310, "ions'_part_of_the_permittivity_33": {"linear": 17.6, "between fields of ±1 MV/cm": 17.6}, "with_the_ions_clamped": {"e33_C_per_m2": 0.63, "C33_GPa": 456}, "ions'_part_of_e33_C_per_m2": {"linear": -2.21, "between strains of ±0.5%": -2.22}}}, "tetragonal (P4₂/nmc)": {"orientation": "It has its fourfold axis at about 55° to the film's normal.", "mean_static_permittivity": {"r²SCAN+rVV10": 20.6, "LDA": 19.8}, "static_permittivity_normal_to_the_film": {"r²SCAN+rVV10": 14.7, "LDA": 14.4}, "static_permittivity's_principal_values": {"r²SCAN+rVV10": [14.3, 14.9, 32.7], "LDA": [14.0, 15.0, 30.3]}, "mean_optical_permittivity": {"r²SCAN+rVV10": 4.68, "LDA": 5.09}, "gap_eV": {"r²SCAN+rVV10": 2.66, "LDA": 2.44, "HSE06": 4.21}, "lattice_constants_A": {"r²SCAN+rVV10": [5.253, 5.148, 5.154], "LDA": [5.19, 5.111, 5.116]}, "share_of_Hf_and_Zr_with_eight_bonds_of_those_that_vacancies_allow": {"r²SCAN+rVV10": 0.0, "LDA": 0.0}, "no_value": {"r²SCAN": "It distorted past our own limits for counting it as that phase. It ended 0.42 Å rms from the pure tetragonal phase, with 0 atoms over 0.7 Å from its sites, and 14% of the way to the antipolar phase.", "PBEsol": "It distorted past our own limits for counting it as that phase. It ended 0.44 Å rms from the pure tetragonal phase, with 0 atoms over 0.7 Å from its sites, and 15% of the way to the antipolar phase."}, "what_explains_them_in_r²SCAN+rVV10": {"angles_deg": [86.9, 88.0, 87.8], "volume_per_cation_site_A3": 34.75, "density_g_per_cm3": 9.943, "by_element": {"Ce": {"coordination": 6.8, "bond_A": 2.269, "bader_charge_e": 2.42, "mean_born_charge_e": 5.37, "shift_against_O_pm_per_MV_per_cm": 0.85}, "Hf": {"coordination": 6.2, "bond_A": 2.116, "bader_charge_e": 2.72, "mean_born_charge_e": 5.02, "shift_against_O_pm_per_MV_per_cm": 0.79}, "O": {"coordination": 3.2, "bond_A": 2.126, "bader_charge_e": -1.35, "mean_born_charge_e": -2.52}}, "mean_stress_in_the_plane_GPa": 1.2, "anions'_mean_tetragonal_shift_along_a_b_c_A": [0.35, 0.0, 0.02], "effective_polar_frequency_per_cm": 298, "ions'_part_of_the_permittivity_33": {"linear": 19.0, "between fields of ±1 MV/cm": 19.1}}}, "monoclinic (P2₁/c)": {"orientation": "It has its long axis (when stress-free) at about 55° to the film's normal, its twofold axis at about 55° to the film's normal and the normal within its acute angle.", "mean_static_permittivity": {"r²SCAN+rVV10": 26.3, "r²SCAN": 26.0, "PBEsol": 25.9, "LDA": 25.6}, "static_permittivity_normal_to_the_film": {"r²SCAN+rVV10": 23.4, "r²SCAN": 23.2, "PBEsol": 23.8, "LDA": 23.9}, "static_permittivity's_principal_values": {"r²SCAN+rVV10": [16.2, 23.1, 39.7], "r²SCAN": [16.2, 23.7, 38.0], "PBEsol": [17.0, 23.7, 37.1], "LDA": [16.8, 22.7, 37.5]}, "mean_optical_permittivity": {"r²SCAN+rVV10": 4.7, "r²SCAN": 4.67, "PBEsol": 5.11, "LDA": 5.14}, "gap_eV": {"r²SCAN+rVV10": 2.55, "r²SCAN": 2.52, "PBEsol": 2.27, "LDA": 2.3, "HSE06": 4.19}, "lattice_constants_A": {"r²SCAN+rVV10": [5.053, 5.173, 5.376], "r²SCAN": [5.066, 5.188, 5.399], "PBEsol": [5.053, 5.173, 5.376], "LDA": [5.011, 5.13, 5.317]}, "what_explains_them_in_r²SCAN+rVV10": {"angles_deg": [84.3, 87.7, 89.7], "volume_per_cation_site_A3": 34.93, "density_g_per_cm3": 9.892, "by_element": {"Ce": {"coordination": 6.4, "bond_A": 2.25, "bader_charge_e": 2.42, "mean_born_charge_e": 5.38, "shift_against_O_pm_per_MV_per_cm": 0.63}, "Hf": {"coordination": 6.3, "bond_A": 2.114, "bader_charge_e": 2.73, "mean_born_charge_e": 5.22, "shift_against_O_pm_per_MV_per_cm": 0.49}, "O": {"coordination": 3.2, "bond_A": 2.123, "bader_charge_e": -1.35, "mean_born_charge_e": -2.61}}, "mean_stress_in_the_plane_GPa": -0.4, "effective_polar_frequency_per_cm": 268, "ions'_part_of_the_permittivity_33": {"linear": 12.8, "between fields of ±1 MV/cm": 12.8}}}}, "changes": {"from": "HfO2 with Ce on 6.25% of the cation sites, as a (111) film at 0% biaxial strain", "the polar phase's static permittivity normal to the film": {"r²SCAN+rVV10": 0.1, "r²SCAN": 0.0, "PBEsol": 0.1, "LDA": 0.1, "methods_agree_on_the_sign": "too close to tell"}, "the polar phase's e33, in C/m²": {"r²SCAN+rVV10": -0.13, "r²SCAN": -0.09, "PBEsol": -0.14, "LDA": -0.18, "methods_agree_on_the_sign": "yes"}, "the polar phase's d33 with its plane clamped, in pm/V": {"r²SCAN+rVV10": -0.39, "r²SCAN": -0.4, "PBEsol": -0.43, "LDA": -0.41, "methods_agree_on_the_sign": "yes"}, "the tetragonal phase's static permittivity normal to the film, with its fourfold axis at about 55° to the film's normal": {"r²SCAN+rVV10": -73.7, "LDA": -40.8, "methods_agree_on_the_sign": "yes"}, "the monoclinic phase's static permittivity normal to the film, with its long axis (when stress-free) at about 55° to the film's normal, its twofold axis at about 55° to the film's normal and the normal within its acute angle": {"r²SCAN+rVV10": -1.7, "r²SCAN": -0.1, "PBEsol": -1.2, "methods_agree_on_the_sign": "too close to tell", "note": "In at least one method the other case's monoclinic cell is far from its pure phase."}}, "r²SCAN+rVV10_structure_of_the_polar_phase": {"cell_A": [[10.447, 0.072, 0.079], [0.049, 10.063, 0.079], [0.049, 0.072, 10.122]], "fractional_positions": {"Ce": "0.9903 0.0005 0.9939; 0.7592 0.4967 0.7454", "Hf": "0.9844 0.9909 0.5001; 0.0178 0.7566 0.7485; 0.0173 0.7574 0.2494; 0.9851 0.4904 0.0021; 0.9867 0.4910 0.4960; 0.0170 0.2609 0.7485; 0.0163 0.2610 0.2550; 0.7624 0.9890 0.7461; 0.7666 0.9893 0.2517; 0.7337 0.7625 0.0050; 0.7332 0.7609 0.4975; 0.7662 0.4909 0.2490; 0.7313 0.2603 0.0003; 0.7326 0.2545 0.4964; 0.4831 0.9928 0.0020; 0.4826 0.9901 0.4999; 0.5144 0.7607 0.7536; 0.5161 0.7584 0.2505; 0.4841 0.4925 0.0018; 0.4839 0.4896 0.5000; 0.5140 0.2541 0.7506; 0.5163 0.2578 0.2507; 0.2659 0.9888 0.7501; 0.2665 0.9900 0.2511; 0.2358 0.7550 0.9999; 0.2333 0.7577 0.5000; 0.2670 0.4892 0.7496; 0.2673 0.4907 0.2522; 0.2352 0.2630 0.0031; 0.2344 0.2568 0.4999", "O": "0.8650 0.8523 0.8715; 0.8819 0.8508 0.6235; 0.8697 0.8536 0.3757; 0.8775 0.8490 0.1292; 0.9397 0.5892 0.8212; 0.8221 0.5908 0.5521; 0.9375 0.5846 0.3109; 0.8143 0.5870 0.0647; 0.8746 0.3451 0.8795; 0.8848 0.3504 0.6193; 0.8673 0.3545 0.3751; 0.8823 0.3551 0.1274; 0.9288 0.0876 0.7966; 0.8117 0.0826 0.5600; 0.9347 0.0878 0.3162; 0.8100 0.0924 0.0736; 0.6157 0.8995 0.8763; 0.6299 0.8912 0.6250; 0.6171 0.8938 0.3756; 0.6313 0.8974 0.1273; 0.6807 0.6715 0.8280; 0.5733 0.6510 0.5787; 0.6849 0.6618 0.3182; 0.5655 0.6606 0.0714; 0.6092 0.3865 0.8786; 0.6264 0.3838 0.6191; 0.6176 0.3944 0.3728; 0.6326 0.3955 0.1253; 0.6832 0.1595 0.8187; 0.5649 0.1540 0.5700; 0.6828 0.1597 0.3186; 0.5626 0.1614 0.0695; 0.3689 0.8539 0.8761; 0.3820 0.8519 0.6248; 0.3677 0.8533 0.3755; 0.3847 0.8545 0.1250; 0.4355 0.5874 0.8200; 0.3184 0.5884 0.5688; 0.4347 0.5886 0.3200; 0.3173 0.5881 0.0717; 0.3660 0.3536 0.8746; 0.3817 0.3518 0.6245; 0.3689 0.3536 0.3755; 0.3828 0.3543 0.1256; 0.4292 0.0877 0.8193; 0.3154 0.0877 0.5712; 0.4335 0.0878 0.3193; 0.3133 0.0891 0.0703; 0.1239 0.8851 0.8688; 0.1327 0.8943 0.6233; 0.1173 0.8938 0.3747; 0.1404 0.8871 0.1286; 0.1871 0.6572 0.8185; 0.0676 0.6579 0.5696; 0.1842 0.6585 0.3220; 0.0656 0.6613 0.0669; 0.1196 0.3940 0.8754; 0.1340 0.3931 0.6255; 0.1200 0.3937 0.3756; 0.1340 0.4005 0.1274; 0.1749 0.1513 0.8301; 0.0663 0.1601 0.5667; 0.1849 0.1598 0.3211; 0.0683 0.1736 0.0778"}}, "notes_on_the_results": {"doubts": ["In every method the tetragonal cell has distorted with the cell's own period, and only 0% of the Hf and Zr that could have eight bonds keep them. That can halve its permittivity.", "In every method the monoclinic cell lies 32 to 37% of the way from the pure phase to the tetragonal phase, so its permittivity can be far from an undistorted one's."]}, "run_times": ["one phase's search with PET-MAD, and its r²SCAN+rVV10 relaxations in our DFT code, 6 runs (96 atoms): 307 to 519 s each on 4 vCPUs (AMD EPYC).", "one phase's r²SCAN+rVV10 relaxations in our DFT code as a clamped film, with starts and steps from PET-MAD, 3 runs (96 atoms): 134 to 236 s each on 8 vCPUs (AMD EPYC).", "r²SCAN+rVV10 relaxations and responses to fields and strains, for 3 phases, in our DFT code (96 atoms): 5,589 s on 16 vCPUs (AMD EPYC).", "the phases relaxed again in r²SCAN, in our DFT code, with steps from PET-MAD (96 atoms): 259 s on 8 vCPUs (Intel Xeon).", "r²SCAN relaxations and responses to fields and strains, for 2 phases, in our DFT code (96 atoms): 1,798 s on 16 vCPUs (AMD EPYC).", "the phases relaxed again in PBEsol, in our DFT code, with steps from PET-MAD (96 atoms): 178 s on 8 vCPUs (AMD EPYC).", "PBEsol relaxations and responses to fields and strains, for 2 phases, in our DFT code (96 atoms): 1,473 s on 16 vCPUs (AMD EPYC).", "the phases relaxed again in LDA, in our DFT code, with steps from PET-MAD (96 atoms): 192 s on 8 vCPUs (AMD EPYC).", "LDA relaxations and responses to fields and strains, for 3 phases, in our DFT code (96 atoms): 1,211 s on 16 vCPUs (AMD EPYC).", "HSE06 single points in our DFT code, with a search for lower electronic states (96 atoms): 4,433 s on 16 vCPUs (Intel Xeon)."]}